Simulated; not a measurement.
{"formula": "Sr5Ru2N6", "space_group": "C2/c", "property": "band gap", "method": {"name": "HSE06, without phonons or spin–orbit coupling, but for the values that name the coupling", "program": "dft", "known_error": "In our tests on 13 compounds of Ru, Rh or Os without moments, to which it gave under 2.3 eV, HSE06's gap was always wider than the measured one, by 0.35 eV on average."}, "notes": ["The change that spin–orbit coupling makes to the gap is from HSE06 made self-consistent with it.", "Coordinates of k are in the reciprocal axes of the conventional cell."], "caution": "The crystal's structure or ground state is in some doubt; see the notes after the results.", "values": {"band_gap_eV": 0.35, "gap_type": "indirect", "valence_top_at": "zone-boundary point k = (1, 0, 0)", "conduction_bottom_at": "Γ", "least_direct_gap_eV": 0.49, "least_direct_gap_at": "Γ", "band_gap_with_spin_orbit_eV": 0.34, "least_direct_gap_with_spin_orbit_eV": 0.46}, "structure": {"cell": {"a": 10.433, "b": 6.838, "c": 13.194, "beta": 102.59}, "sites": [["Sr", "4e", 0, 0.1167, 0.25], ["Sr", "8f", 0.0626, 0.2381, 0.9985], ["Sr", "8f", 0.1585, 0.4018, 0.7171], ["Ru", "8f", 0.2316, 0.3993, 0.4424], ["N", "8f", 0.0563, 0.4511, 0.3764], ["N", "8f", 0.1475, 0.0453, 0.6424], ["N", "8f", 0.2073, 0.0372, 0.4208]], "relaxed_in": "r²SCAN", "starting_structure": "a calculated one from the Materials Project"}, "ground_state": {"method": "r²SCAN", "program": "dft", "energy_above_hull_meV_per_atom": 58, "band_gap_eV": 0.0, "magnetic_order": "none"}, "notes_on_the_results": {"notes": ["The remaining notes are on the crystal's structure and ground state.", "Started from a learned potential's guess instead, DFT relaxes the crystal into another form, with space group C2/c and 17.33 Å³ per atom, which is 25 meV per atom lower.", "Another structure of this formula, one from the Materials Project in space group C2/c too but with its atoms arranged differently, lies 24 meV per atom below the crystal."]}, "run_times": {"this_property": ["HSE06 single point with band energies, 4 runs (26 atoms): from 20 s (36 k-points, bands at 5 k-points) to 33 s (36 k-points, bands at 9 k-points) on 32 vCPUs (AMD EPYC), summing to 1.8 min.", "HSE06 single point with band energies, 2 runs (26 atoms, 9 k-points): 19 s (bands at 5 k-points) and 33 s (bands at 10 k-points) on 16 vCPUs (AMD EPYC).", "HSE06 single point, 2 runs (26 atoms): 16 s (36 k-points) and 21 s (30 k-points) on 32 vCPUs (AMD EPYC).", "HSE06 single point (26 atoms, 9 k-points): 13 s on 16 vCPUs (AMD EPYC).", "r²SCAN+SOC single point with band energies (26 atoms, 72 k-points, with a search for the band edges over many further k-points): 88 s on 16 vCPUs (AMD EPYC).", "HSE06+SOC single point with band energies, 4 runs (26 atoms, 30 k-points): from 11 min (bands at 5 k-points) to 21 min (bands at 15 k-points) on 8 vCPUs (AMD EPYC), summing to 59 min.", "Together these used 9.8 vCPU-hours."]}}